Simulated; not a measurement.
{"formula": "Ca2Mg2As3", "space_group": "C2/m", "property": "Bader charges", "method": {"name": "r²SCAN, with Bader's analysis of the density", "program": "our DFT code", "known_error": "In our tests on over 100 crystals, our DFT code's and VASP's mean charges of an element differed by 0.01 e in the median, and by about 0.3 e at most, in perchlorates, where our DFT code's match a calculation with all the electrons."}, "notes": ["Sites are numbered by element in the order of the structure's list, and are given only where an element's atoms differ by 0.05 e or more.", "A Bader charge is not an oxidation state: in a salt it's usually smaller, and in an alloy it also counts how the atoms share the space.", "Our own script averages the atoms' charges, and gives any maximum of the density on a bond between two like atoms of a non-metal or metalloid to those atoms."], "structure": {"cell": {"a": 15.812, "b": 4.328, "c": 11.949, "beta": 125.87}, "sites": [["Ca", "4i", 0.1178, 0, 0.4683], ["Ca", "4i", 0.2314, 0, 0.8289], ["Mg", "4i", 0.0876, 0, 0.1591], ["Mg", "4i", 0.4527, 0, 0.1828], ["As", "4i", 0.1261, 0, 0.9732], ["As", "4i", 0.3456, 0, 0.6874], ["As", "4i", 0.4174, 0, 0.3791]], "relaxed_in": "r²SCAN", "starting_structure": "a calculated one from the Alexandria database"}, "values": {"mean_charges_e": {"Ca": 1.44, "Mg": 1.58, "As": -2.02}, "charges_of_unlike_sites_e": {"As1": -2.31, "As2": -2.25, "As3": -1.49}, "mean_basin_volumes_Å3": {"Ca": 14.6, "Mg": 6.7, "As": 41.0}}, "ground_state": {"method": "r²SCAN", "program": "our DFT code", "energy_above_hull_meV_per_atom": 45, "magnetic_order": "none"}, "notes_on_the_results": {"notes": ["The remaining notes are on the crystal's structure and ground state.", "At its size, the gap in r²SCAN is typically 20 to 40% too narrow, by our tests, and can be under half the real one."]}, "run_times": {"this_property": ["Our DFT code, r²SCAN single point with Bader charges (14 atoms, 120 k-points): 28 s on 4 vCPUs (AMD EPYC)."]}}